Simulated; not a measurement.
{"material": "amorphous SiO₂/largely crystalline HfO₂ with an oxide layer of 75% Nb and 25% Y", "family": "dipole layers between amorphous silica and largely crystalline hafnia", "design": {"dopant": "Y", "codopant": "Nb", "share": 75}, "added_cations_1e14_per_cm2": {"Nb": 5.44, "Y": 1.81}, "method": "Learned potentials made this structure. NEP89 quenched the two films, and PET-MAD relaxed them, and then, with every mass set to 25 u, melted the middle of the stack at 5000 K, held it at 3200 K for 4.5 ps, cooled it to 1400 K in 9 ps and then to 100 K, and relaxed it. r²SCAN at 500 eV (PAW, Γ point, dipole correction) then relaxed it for up to 12 steps, towards 0.12 eV/Å. Atoms tagged 0 stayed where the potentials put them, and those tagged 2 moved as one body. The undoped stacks' and crystalline oxides' values were calculated beforehand in the DFT code, with the same PAW files. A threshold shift is the vacuum step of a blank, which is the same stack with a layer of HfO₂, less this stack's.", "check_against_measurements": "This method missed its check: for six elements, differences between mean shifts were 0.32 V off, where 0.25 was allowed and predicting no change gives 0.44. That supports a large change's direction, and not its size. The other quantities are unchecked. No measured shift was compared for Nb. Measured with Y alone, in other stacks: −0.14 V for 0.1 nm of its oxide, and −0.22 V for 0.7 nm (Zheng et al., IEEE Transactions on Electron Devices, 2022).", "limits": "There is no silicon channel, gate metal or fixed charge, and the layer was put at the interface by hand. The potentials have no explicit long-range electrostatics. PET-MAD's energies favour large dipoles more than r²SCAN's do, so it probably exaggerates differences between layers. The slab's free faces can set its gap. The melt's height is fixed by an assumed volume for each oxide, which the added thickness mostly repeats.", "note": "This is one small glass. Its step scatters from glass to glass by 0.6 to 1.2 V, depending on the layer, so only the mean of many is a prediction. A state's shares are as the DFT code divides it among the atoms, and another division would give other shares.", "zero_of_the_shifts": "The blank only adds HfO₂ to HfO₂, which should shift nothing, yet its vacuum step lies 0.26 ± 0.05 V from that of the stack with no layer, for an unknown cause. So the zero of these shifts is unsure by about that much, and those from the blank were mostly more negative than the measured ones. This layer's mean shift is negative from the blank and positive from the stack with no layer, so the calculation doesn't show which way it moves a threshold.", "threshold_shift_of_all_cells_V": {"mean": -0.268, "standard_error": 0.062, "cells": 126, "mean_from_the_stack_with_no_layer": 0.007}, "r2SCAN": {"vacuum_step_hafnia_less_silica_eV": -1.033, "slab_gap_eV": 2.621, "highest_filled_state_shares": {"O": 0.95, "Si": 0.0, "Hf": 0.05, "Nb": 0.0, "Y": 0.0}, "lowest_empty_state_shares": {"O": 0.3, "Si": 0.01, "Hf": 0.01, "Nb": 0.68, "Y": 0.0}, "threshold_shift_V": 0.259, "largest_force_left_eV_per_angstrom": 0.034, "dopants": {"Nb": {"effective_coordination_number": 5.11, "oxygen_bond_angstrom": 1.953, "share_of_its_oxygens_on_Si": 0.19, "share_of_its_oxygens_on_Hf": 0.69}, "Y": {"effective_coordination_number": 5.63, "oxygen_bond_angstrom": 2.289, "share_of_its_oxygens_on_Si": 0.67, "share_of_its_oxygens_on_Hf": 0.22}}, "Si_O_Si_bridges": 42, "oxygens_on_one_Si": 12, "O_O_bonds": 0}, "structure_from_the_learned_potentials": {"cell_angstrom": [10.5, 10.5, 30.0], "elements": "O O O O O O Si O O O O Si O Si O O O O O O Si Si O O O Si O O Si Si O O Si O O O Si Si O O O Si O Si O Si O O O O O Si Si Si O O Si Si O Si O Si O Si O O O Si O O O Si O O O Hf O O O Hf Hf Hf O O O Hf Hf O O O O O O O O O O O Hf O O Hf O Hf O Hf O O Hf Hf O O Hf O O Hf Hf Hf O O O O O Hf Hf Hf O O O O O O Hf O O O Hf Hf O O Hf Hf O O O O O O Nb O O O Nb O O Nb O O O O Nb Nb O O Nb Y O Y O O", "tags": "10001101011011010100010001101011110100110100101110011000110110110010001012112222121121221212222111111221211221212112211222212111121221121112221211111111111111111111111111", "positions_angstrom": [[7.613, 4.472, 12.315], [0.661, 9.747, 8.295], [6.392, 0.08, 6.03], [7.056, 6.276, 7.92], [9.027, 1.455, 11.964], [6.604, 4.408, 9.802], [3.548, 4.322, 8.542], [0.608, 10.471, 17.238], [1.014, 5.761, 5.672], [2.01, 9.049, 10.686], [6.076, 7.02, 13.303], [2.032, 4.522, 5.971], [4.314, 7.178, 11.444], [7.51, 8.96, 9.776], [0.21, 8.219, 6.177], [8.557, 2.067, 9.546], [8.786, 9.761, 7.02], [3.649, 5.427, 9.677], [6.623, 9.384, 8.444], [3.448, 2.837, 9.189], [7.683, 5.137, 8.851], [5.677, 7.857, 11.983], [4.848, 4.446, 7.573], [6.923, 8.059, 6.095], [3.56, 4.6, 5.319], [9.854, 6.865, 9.488], [4.998, 4.527, 11.796], [0.083, 6.417, 8.084], [1.595, 10.141, 9.612], [8.781, 2.547, 8.044], [8.982, 8.278, 9.468], [1.598, 3.735, 14.468], [1.339, 9.414, 16.201], [7.443, 8.822, 14.431], [0.452, 0.403, 5.917], [9.501, 3.68, 14.125], [10.4, 6.648, 6.473], [6.131, 1.59, 6.598], [0.83, 2.093, 12.686], [0.183, 4.743, 12.319], [1.228, 3.154, 5.522], [0.44, 3.496, 13.339], [7.602, 1.926, 7.157], [0.953, 1.858, 6.483], [0.489, 6.725, 10.614], [5.069, 4.354, 5.966], [8.739, 5.771, 9.885], [6.74, 7.929, 10.774], [6.588, 2.291, 11.309], [2.431, 1.623, 7.093], [10.278, 2.245, 7.537], [0.056, 0.9, 11.864], [7.878, 1.404, 10.843], [3.51, 1.493, 8.285], [5.62, 2.829, 5.646], [5.017, 1.381, 7.751], [8.429, 4.852, 13.651], [6.441, 3.92, 11.338], [8.871, 6.285, 5.987], [3.909, 5.614, 11.245], [0.722, 0.83, 10.378], [7.275, 6.494, 6.328], [6.899, 4.884, 17.456], [1.006, 6.116, 12.012], [2.263, 4.556, 7.583], [8.531, 4.134, 7.912], [7.583, 10.344, 10.605], [10.399, 9.663, 6.85], [6.222, 5.468, 5.573], [3.064, 0.186, 9.094], [0.938, 7.304, 13.106], [7.186, 9.444, 6.909], [9.483, 1.134, 18.8], [4.007, 10.209, 24.668], [3.913, 6.548, 20.987], [7.399, 5.228, 19.461], [9.243, 2.562, 22.667], [7.503, 7.769, 24.623], [7.509, 10.211, 24.671], [5.754, 3.81, 24.251], [5.871, 2.659, 20.596], [7.506, 1.151, 23.146], [7.486, 1.349, 20.977], [2.506, 0.736, 18.994], [4.004, 2.516, 24.618], [7.008, 8.668, 17.843], [4.009, 6.396, 23.145], [9.256, 0.032, 22.857], [5.661, 0.602, 14.955], [4.003, 4.959, 24.676], [9.203, 6.161, 19.166], [2.249, 2.556, 22.666], [0.509, 4.956, 24.681], [9.251, 7.81, 22.665], [5.758, 0.033, 22.854], [7.548, 3.908, 20.952], [6.262, 6.958, 18.866], [0.521, 6.504, 21.067], [4.825, 4.69, 17.516], [3.708, 8.915, 20.162], [2.127, 6.068, 15.766], [5.758, 9.061, 24.243], [5.752, 2.559, 22.663], [8.576, 4.013, 16.727], [7.504, 4.961, 24.68], [9.034, 2.429, 20.427], [10.395, 2.807, 16.592], [0.499, 2.514, 24.621], [9.253, 3.811, 24.255], [2.195, 7.574, 20.475], [5.758, 5.28, 22.861], [6.174, 9.419, 19.588], [7.506, 6.399, 23.151], [5.73, 8.208, 16.216], [3.792, 6.453, 17.896], [2.26, 9.058, 24.244], [0.51, 6.393, 23.148], [4.341, 0.171, 19.327], [4.863, 10.414, 17.35], [2.265, 7.805, 22.659], [7.498, 2.518, 24.624], [4.013, 7.767, 24.616], [9.257, 5.284, 22.869], [9.458, 7.66, 20.573], [4.006, 1.147, 23.143], [6.874, 6.688, 15.132], [8.715, 3.664, 18.747], [9.004, 8.6, 18.742], [0.292, 1.475, 20.956], [0.514, 7.764, 24.615], [7.8, 2.228, 16.367], [2.258, 5.278, 22.858], [9.257, 9.062, 24.248], [5.267, 9.363, 12.53], [7.506, 6.828, 21.019], [0.507, 10.205, 24.674], [5.514, 7.773, 20.541], [0.71, 0.242, 19.439], [1.531, 9.794, 14.678], [2.254, 0.03, 22.855], [0.505, 1.146, 23.148], [2.255, 3.81, 24.251], [7.625, 10.454, 17.126], [5.759, 7.808, 22.659], [5.862, 1.68, 18.795], [0.621, 9.053, 20.53], [5.012, 5.824, 15.731], [2.628, 8.741, 16.899], [10.008, 7.169, 17.631], [3.891, 8.362, 14.515], [1.053, 7.322, 18.627], [0.128, 8.236, 16.112], [5.959, 1.347, 16.846], [4.364, 1.34, 20.971], [8.746, 6.438, 13.846], [1.337, 4.291, 16.245], [5.382, 4.311, 19.473], [2.513, 5.505, 12.016], [8.153, 7.265, 16.687], [5.041, 2.904, 16.545], [3.572, 7.19, 16.189], [9.338, 0.973, 16.724], [10.208, 5.38, 16.741], [2.716, 3.956, 17.329], [5.64, 9.353, 14.45], [2.349, 8.959, 12.785], [7.468, 4.705, 14.995], [9.709, 8.648, 14.026], [9.47, 0.168, 15.157], [0.141, 9.941, 12.519]]}, "structure_after_r2SCAN": {"cell_angstrom": [10.5, 10.5, 30.0], "elements": "O O O O O O Si O O O O Si O Si O O O O O O Si Si O O O Si O O Si Si O O Si O O O Si Si O O O Si O Si O Si O O O O O Si Si Si O O Si Si O Si O Si O Si O O O Si O O O Si O O O Hf O O O Hf Hf Hf O O O Hf Hf O O O O O O O O O O O Hf O O Hf O Hf O Hf O O Hf Hf O O Hf O O Hf Hf Hf O O O O O Hf Hf Hf O O O O O O Hf O O O Hf Hf O O Hf Hf O O O O O O Nb O O O Nb O O Nb O O O O Nb Nb O O Nb Y O Y O O", "tags": "10001101011011010100010001101011110100110100101110011000110110110010001012112222121121221212222111111221211221212112211222212111121221121112221211111111111111111111111111", "positions_angstrom": [[7.564, 4.492, 12.341], [0.661, 9.747, 8.295], [6.392, 0.08, 6.03], [7.056, 6.276, 7.92], [9.024, 1.467, 11.966], [6.603, 4.42, 9.809], [3.548, 4.322, 8.542], [0.553, 10.428, 17.308], [1.014, 5.761, 5.672], [2.004, 9.053, 10.702], [6.057, 7.053, 13.355], [2.032, 4.522, 5.971], [4.401, 7.168, 11.381], [7.523, 8.969, 9.773], [0.21, 8.219, 6.177], [8.565, 2.088, 9.552], [8.786, 9.761, 7.02], [3.609, 5.426, 9.679], [6.623, 9.384, 8.444], [3.448, 2.837, 9.189], [7.683, 5.137, 8.851], [5.708, 7.866, 12.0], [4.848, 4.446, 7.573], [6.923, 8.059, 6.095], [3.56, 4.6, 5.319], [9.856, 6.864, 9.486], [4.966, 4.502, 11.78], [0.083, 6.417, 8.084], [1.596, 10.136, 9.613], [8.781, 2.547, 8.044], [8.99, 8.282, 9.455], [1.543, 3.727, 14.499], [1.279, 9.361, 16.269], [7.413, 8.829, 14.498], [0.452, 0.403, 5.917], [9.473, 3.662, 14.064], [10.4, 6.648, 6.473], [6.131, 1.59, 6.598], [0.838, 2.092, 12.68], [0.24, 4.734, 12.288], [1.228, 3.154, 5.522], [0.43, 3.497, 13.325], [7.602, 1.926, 7.157], [0.953, 1.858, 6.483], [0.492, 6.733, 10.609], [5.069, 4.354, 5.966], [8.74, 5.774, 9.884], [6.801, 7.948, 10.815], [6.585, 2.292, 11.313], [2.431, 1.623, 7.093], [10.278, 2.245, 7.537], [0.05, 0.902, 11.866], [7.881, 1.42, 10.841], [3.51, 1.493, 8.285], [5.62, 2.829, 5.646], [5.017, 1.381, 7.751], [8.382, 4.835, 13.686], [6.424, 3.92, 11.34], [8.871, 6.285, 5.987], [3.918, 5.63, 11.236], [0.716, 0.819, 10.382], [7.275, 6.494, 6.328], [6.833, 4.965, 17.482], [1.008, 6.137, 12.013], [2.263, 4.556, 7.583], [8.531, 4.134, 7.912], [7.602, 10.361, 10.584], [10.399, 9.663, 6.85], [6.222, 5.468, 5.573], [3.064, 0.186, 9.094], [0.876, 7.315, 13.111], [7.186, 9.444, 6.909], [9.455, 1.17, 18.87], [3.896, 10.211, 24.758], [3.794, 6.535, 21.077], [7.29, 5.24, 19.529], [9.132, 2.564, 22.757], [7.392, 7.771, 24.713], [7.398, 10.213, 24.761], [5.643, 3.812, 24.341], [5.774, 2.662, 20.674], [7.395, 1.153, 23.236], [7.396, 1.357, 21.052], [2.464, 0.682, 19.037], [3.894, 2.518, 24.708], [6.821, 8.742, 17.94], [3.898, 6.398, 23.235], [9.145, 0.034, 22.947], [5.542, 0.527, 15.12], [3.893, 4.961, 24.766], [9.11, 6.158, 19.25], [2.138, 2.558, 22.755], [0.398, 4.958, 24.77], [9.14, 7.812, 22.755], [5.647, 0.035, 22.943], [7.44, 3.908, 21.02], [6.164, 6.994, 18.936], [0.41, 6.517, 21.155], [4.772, 4.653, 17.515], [3.623, 8.888, 20.244], [2.058, 6.078, 15.755], [5.648, 9.063, 24.333], [5.641, 2.561, 22.752], [8.503, 4.013, 16.826], [7.393, 4.962, 24.77], [8.946, 2.431, 20.513], [10.288, 2.8, 16.603], [0.388, 2.516, 24.711], [9.142, 3.812, 24.345], [2.084, 7.571, 20.564], [5.647, 5.282, 22.951], [6.138, 9.409, 19.805], [7.395, 6.401, 23.24], [5.637, 8.141, 16.201], [3.741, 6.425, 17.878], [2.149, 9.06, 24.333], [0.399, 6.395, 23.238], [4.288, 0.132, 19.446], [5.099, 10.17, 17.571], [2.154, 7.807, 22.748], [7.388, 2.519, 24.713], [3.902, 7.768, 24.706], [9.146, 5.286, 22.958], [9.351, 7.667, 20.66], [3.895, 1.149, 23.233], [6.849, 6.659, 15.204], [8.599, 3.672, 18.823], [8.897, 8.603, 18.842], [0.206, 1.472, 21.048], [0.404, 7.766, 24.705], [7.719, 2.221, 16.473], [2.147, 5.28, 22.948], [9.146, 9.064, 24.338], [5.29, 9.369, 12.541], [7.398, 6.793, 21.103], [0.396, 10.207, 24.764], [5.42, 7.752, 20.643], [0.65, 0.253, 19.533], [1.438, 9.736, 14.736], [2.143, 0.032, 22.944], [0.394, 1.148, 23.238], [2.144, 3.811, 24.341], [7.656, 10.449, 17.214], [5.648, 7.81, 22.748], [5.772, 1.66, 18.879], [0.52, 9.069, 20.62], [4.946, 5.763, 15.717], [2.607, 8.721, 16.916], [9.871, 7.198, 17.722], [3.837, 8.354, 14.49], [0.937, 7.364, 18.707], [0.067, 8.201, 16.179], [5.984, 1.286, 16.944], [4.274, 1.33, 21.055], [8.707, 6.417, 13.902], [1.27, 4.356, 16.251], [5.316, 4.293, 19.483], [2.544, 5.612, 12.054], [8.056, 7.332, 16.756], [5.01, 2.822, 16.647], [3.556, 7.171, 16.179], [9.35, 0.987, 16.779], [10.126, 5.387, 16.82], [2.623, 3.978, 17.34], [5.6, 9.312, 14.473], [2.285, 8.982, 12.818], [7.45, 4.67, 15.042], [9.69, 8.662, 14.09], [9.443, 0.188, 15.205], [0.12, 9.954, 12.546]]}, "run_times": ["melt and quench of 2 cells with the learned potential PET-MAD, 64 runs (170 atoms): 3,307 to 7,091 s each on 4 vCPUs (AMD EPYC, Intel Xeon).", "r²SCAN relaxation, 127 runs (170 atoms): 112 to 1,051 s each on 16 vCPUs (AMD EPYC, Intel Xeon).", "HSE06 single point, 4 runs (170 atoms): 429 to 949 s each on 16 vCPUs (AMD EPYC, Intel Xeon)."]}